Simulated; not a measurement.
{"formula": "C3HO6Tb", "space_group": "Pnma", "property": "dielectric response", "method": {"name": "r²SCAN perturbation theory for the field, and r²SCAN+rVV10 finite displacements for the vibrations, at 0 K", "program": "our DFT code", "known_error": "In our tests against measurements, in r²SCAN, electronic permittivities of main-group and closed-shell compounds were typically 4% too high (65 crystals), and static ones under 20 were 4% off (85, mostly measured at room temperature); in oxides with 4f in the core, three electronic ones were within 7% and four static ones under 30 were 1 to 22% off, but no tested crystal was molecular or hydrogen-bonded."}, "notes": ["Harmonic stretches of bonds to H lie several per cent above the real ones.", "Any group that turns in the real crystal, and would add to the static permittivity, is held here in one orientation.", "The indices and the reflectance, at normal incidence, hold well below the gap and above the vibrations, and the polarisability is by Clausius and Mossotti's relation. A single permittivity is a mean over directions, and the single index and the reflectance follow from the mean electronic permittivity. The principal indices are listed lowest first, and the birefringence is their spread.", "Tensors have x along a and y in the plane of a and b, and a Born tensor is that of the atom at its site's listed position, with a row for each direction of the field. An element's sites are numbered in the structure's order.", "The listed frequencies are harmonic, at Γ and transverse, with each degenerate set given once, and a negative one is imaginary. Stability away from Γ wasn't calculated.", "The remaining notes are on the crystal's structure and ground state.", "Tb is calculated as trivalent, with its 4f electrons held in the core, so their moment and levels are left out. Its PAW file is pslibrary's, regenerated with an added f projector that was set by agreement with VASP.", "Tb's filled 4f level can really lie above the anions' bands, and narrow the gap greatly.", "The gap in r²SCAN+rVV10 is usually too narrow, unless a real 4f level lies inside it."], "caution": "Some of these results are doubtful; see the notes after them.", "values": {"static_permittivity": 6.53, "electronic_permittivity": 2.9, "ionic_permittivity": 3.63, "refractive_index": 1.7, "principal_refractive_indices": [1.679, 1.704, 1.725], "birefringence": 0.046, "reflectance_below_the_gap": 0.068, "electronic_polarisability_Å3_per_formula_unit": 11.1, "static_permittivity_tensor": [[4.95, 0, 0], [0, 8.2, 0], [0, 0, 6.45]], "electronic_permittivity_tensor": [[2.82, 0, 0], [0, 2.98, 0], [0, 0, 2.9]], "born_charges_e": [{"site": "Tb", "mean": 4.05, "tensor": [[3.73, 0, 0.37], [0, 4.34, 0], [0.36, 0, 4.07]]}, {"site": "H", "mean": 0.18, "tensor": [[0.31, 0, 0.05], [0, 0.18, 0], [0.12, 0, 0.06]]}, {"site": "C1", "mean": 1.57, "tensor": [[0.91, 0, 0.13], [0, 0.32, 0], [0.14, 0, 3.47]]}, {"site": "C2", "mean": 1.59, "tensor": [[1.37, -0.39, 0.04], [-0.91, 2.44, -1.0], [0.21, -0.84, 0.96]]}, {"site": "O1", "mean": -1.61, "tensor": [[-1.55, 0, -0.24], [0, -0.61, 0], [-0.88, 0, -2.67]]}, {"site": "O2", "mean": -1.47, "tensor": [[-1.02, 0, 0.01], [0, -0.68, 0], [0.5, 0, -2.7]]}, {"site": "O3", "mean": -1.64, "tensor": [[-1.27, 0.15, 0.15], [0.11, -2.36, 0.98], [0.23, 0.82, -1.28]]}, {"site": "O4", "mean": -1.31, "tensor": [[-1.3, -0.34, -0.05], [-0.86, -1.84, -0.47], [-0.27, -0.46, -0.79]]}], "infrared_active_frequencies_cm-1": [94, 110, 119, 130, 151, 155, 161, 178, 191, 194, 208, 216, 219, 226, 255, 256, 257, 283, 284, 286, 301, 308, 330, 407, 409, 434, 488, 499, 505, 787, 789, 790, 796, 803, 1109, 1344, 1351, 1357, 1376, 1381, 1463, 1464, 1599, 1621, 1650, 1672, 1744, 3140, 3145], "permittivity_that_each_adds": [0.42, 0.0, 0.1, 0.0, 0.02, 0.39, 0.01, 0.14, 0.49, 0.11, 0.02, 0.14, 0.55, 0.0, 0.0, 0.25, 0.36, 0.04, 0.03, 0.02, 0.03, 0.02, 0.01, 0.03, 0.0, 0.0, 0.05, 0.02, 0.0, 0.02, 0.0, 0.0, 0.03, 0.0, 0.0, 0.02, 0.03, 0.01, 0.0, 0.02, 0.0, 0.01, 0.0, 0.04, 0.11, 0.04, 0.01, 0.0, 0.0], "other_optical_frequencies_cm-1": [-40, 58, 60, 73, 76, 79, 104, 104, 135, 140, 141, 153, 160, 161, 164, 175, 193, 195, 203, 213, 214, 220, 227, 242, 244, 245, 245, 249, 266, 268, 273, 275, 290, 298, 300, 304, 314, 318, 399, 487, 504, 504, 508, 519, 614, 617, 621, 632, 787, 792, 796, 848, 848, 851, 851, 917, 919, 923, 924, 1101, 1101, 1109, 1347, 1368, 1379, 1459, 1465, 1468, 1468, 1472, 1474, 1597, 1623, 1646, 1646, 1659, 1661, 1686, 3140, 3145], "highest_polar_longitudinal_frequency_cm-1": 3145}, "structure": {"cell": {"a": 6.984, "b": 10.495, "c": 6.546}, "sites": [["Tb", "4c", 0.2017, 0.25, 0.1334], ["H", "4c", 0.2837, 0.25, 0.6192], ["C", "4c", 0.1281, 0.25, 0.6297], ["C", "8d", 0.0958, 0.5211, 0.9516], ["O", "4c", 0.0348, 0.25, 0.4629], ["O", "4c", 0.0543, 0.25, 0.8029], ["O", "8d", 0.0877, 0.6238, 0.8506], ["O", "8d", 0.24, 0.0456, 0.9794]], "relaxed_in": "r²SCAN+rVV10", "starting_structure": "a measured one from the Crystallography Open Database"}, "ground_state": {"method": "r²SCAN+rVV10", "program": "our DFT code", "energy_above_hull_meV_per_atom": 73, "magnetic_order_without_4f_moments": "none"}, "notes_on_the_results": {"notes": ["Of the 3.63 that the ions add to the mean permittivity, 0.55 comes from the vibration at 219 cm⁻¹ (kinetic energy 80% O and 15% Tb), 0.49 from that at 191 cm⁻¹ (41% O, 40% Tb and 19% C) and 0.42 from that at 94 cm⁻¹ (56% O, 25% C and 19% H).", "The lowest optical vibration's kinetic energy is 54% O, 32% C and 14% H, and the highest one's 92% H.", "The lowest frequency is too near zero to tell whether the crystal would distort, since for such a vibration a real one under 58 cm⁻¹ can't be told from an imaginary one.", "By site, the lowest vibration's kinetic energy is 19% O3, 19% C1, 16% O2, 14% H, 13% C2 and 13% O4.", "The structure's symmetry forbids piezoelectricity."]}, "run_times": {"this_property": ["Our DFT code, r²SCAN+rVV10 finite-difference Γ-point phonons with their ground state (44 atoms, 24 k-points): 48 min on 16 vCPUs (Intel Xeon).", "Our DFT code, r²SCAN DFPT permittivity and Born charges with their ground state (44 atoms, 24 k-points): 4.0 min on 16 vCPUs (Intel Xeon).", "Together these used 14 vCPU-hours."]}}